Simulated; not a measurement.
{"formula": "LiRh(IO3)4", "space_group": "P-1", "property": "electric field gradients and quadrupole couplings", "method": {"name": "r²SCAN+rVV10", "program": "dft", "known_error": "In our tests on 74 crystals, 83 quadrupole couplings of various elements lay typically 10% from the measured ones, and within 25% four times in five, though small ones can be far off."}, "notes": ["The gradients are for atoms at rest. Vzz is the tensor's principal value of largest size. A coupling is the size of eQVzz/h, for the isotope's tabulated quadrupole moment Q (Stone, IAEA, INDC(NDS)-0833, 2021). A site's number counts its element's sites in the structure's order.", "Spin–orbit coupling is left out, which can move the gradients at and beside I. In our tests it moved some heavy elements' by next to nothing, and Bi's in Bi₂Se₃ by over half.", "The remaining notes are on the crystal's structure and ground state.", "In our tests on compounds of Rh, Ir, Pd, Pt or Au with oxygen or a halogen, the gap in r²SCAN+rVV10 was typically 30 to 50% narrower than HSE06's, which may itself be too wide."], "structure": {"cell": {"a": 4.728, "b": 6.305, "c": 8.423, "alpha": 86.53, "beta": 89.66, "gamma": 88.88}, "sites": [["Li", "1a", 0, 0, 0], ["Rh", "1c", 0, 0.5, 0], ["I", "2i", 0.0078, 0.7894, 0.6598], ["I", "2i", 0.4939, 0.7217, 0.2544], ["O", "2i", 0.1521, 0.7525, 0.8664], ["O", "2i", 0.2044, 0.0341, 0.6141], ["O", "2i", 0.2523, 0.2712, 0.9126], ["O", "2i", 0.2526, 0.6085, 0.5691], ["O", "2i", 0.2604, 0.5093, 0.1871], ["O", "2i", 0.2904, 0.9482, 0.1785]], "relaxed_in": "r²SCAN+rVV10", "starting_structure": "a guess, made by putting other elements into another crystal's structure, and relaxing or resizing it with learned potentials"}, "values": {"sites": {"Li": {"Vzz_1e21_V_per_m2": 0.075, "asymmetry": 0.53, "isotope": "7Li", "quadrupole_coupling_size_MHz": 0.073, "highest_NQR_line_MHz": 0.038}, "Rh": {"Vzz_1e21_V_per_m2": -2.11, "asymmetry": 0.51}, "I1": {"Vzz_1e21_V_per_m2": -54.0, "asymmetry": 0.11, "Vzz_axis": "at 56° to its shortest bond (to O)", "isotope": "127I", "quadrupole_coupling_size_MHz": 899, "highest_NQR_line_MHz": 269}, "I2": {"Vzz_1e21_V_per_m2": -53.4, "asymmetry": 0.45, "Vzz_axis": "at 51° to its shortest bond (to O)", "isotope": "127I", "quadrupole_coupling_size_MHz": 888, "highest_NQR_line_MHz": 257}, "O1": {"Vzz_1e21_V_per_m2": 14.3, "asymmetry": 0.73, "isotope": "17O", "quadrupole_coupling_size_MHz": 8.85, "highest_NQR_line_MHz": 2.45}, "O2": {"Vzz_1e21_V_per_m2": 14.8, "asymmetry": 0.27, "isotope": "17O", "quadrupole_coupling_size_MHz": 9.18, "highest_NQR_line_MHz": 2.72}, "O3": {"Vzz_1e21_V_per_m2": 15.0, "asymmetry": 0.6, "isotope": "17O", "quadrupole_coupling_size_MHz": 9.3, "highest_NQR_line_MHz": 2.63}, "O4": {"Vzz_1e21_V_per_m2": 13.5, "asymmetry": 0.36, "isotope": "17O", "quadrupole_coupling_size_MHz": 8.38, "highest_NQR_line_MHz": 2.45}, "O5": {"Vzz_1e21_V_per_m2": 13.2, "asymmetry": 0.56, "isotope": "17O", "quadrupole_coupling_size_MHz": 8.17, "highest_NQR_line_MHz": 2.32}, "O6": {"Vzz_1e21_V_per_m2": 14.6, "asymmetry": 0.19, "isotope": "17O", "quadrupole_coupling_size_MHz": 9.02, "highest_NQR_line_MHz": 2.69}}}, "ground_state": {"method": "r²SCAN+rVV10", "program": "dft", "energy_above_hull_meV_per_atom": 0, "magnetic_order": "none"}, "notes_on_the_results": {"notes": ["By Löwdin's projections, I1's p orbital along the axis of Vzz holds 1.14 electrons, and the two across it 0.85 each on average; I2's p orbital along the axis of Vzz holds 1.12 electrons, and the two across it 0.85 each on average. These counts move charge from anions to cations, so they compare only between sites with like neighbours, and to about 0.03 electron. In our tests such counts followed large changes of a gradient, but not always those of about 10%."]}, "run_times": {"this_property": ["r²SCAN+rVV10 single point with electric field gradients (18 atoms, 160 k-points): 11 s on 16 vCPUs (AMD EPYC).", "r²SCAN+rVV10 single point (18 atoms, 160 k-points): 38 s on 16 vCPUs (Intel Xeon).", "Together these used 13 vCPU-minutes."]}}